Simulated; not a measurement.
{"title": "HF breaking the Si–Si dimer bond of (*Ge)₂(*SiH)SiF, with H₂O as the proton's relay, on Si(100)-(2×1), with one H on each dimer atom", "sort": "cleavage of a dimer bond", "process": "chemical etching, by neutral molecules or atoms in a vacuum, with no ions, light or solvent", "equation": "(*Ge)₂(*SiH)SiF + HF(g) + H₂O(g) → (*Ge)₂SiF₂ + *SiH₂ + H₂O(g)", "notation": "A star marks an atom that is bound to the rest of the solid, a dot a dangling bond, and (g) one molecule or atom in the gas.", "surface": "Si(100)-(2×1), with one H on each dimer atom. Ge took the place of two of the Si atoms that bind the reacting atom to the solid. On the reacting Si atom, F took the place of H.", "molecules": ["HF, hydrogen fluoride", "H₂O, water"], "series": [{"series": "A molecule breaks one of a surface atom's bonds (the etchant: HF; the surface: Si(100)-(2×1), with one H on each dimer atom; the site: 1; the bond: to *SiH (a dimer bond); the atom's end groups: F; the atom's bonds to the solid: 3; the atom's replaced neighbours: 2 Ge)", "what_changes": "the proton's relay", "here": "H₂O"}, {"series": "A molecule breaks one of a surface atom's bonds (the etchant: HF; the proton's relay: H₂O; the surface: Si(100)-(2×1), with one H on each dimer atom; the site: 1; the atom's end groups: F; the atom's bonds to the solid: 3; the atom's replaced neighbours: 2 Ge; the kind of bond: one to the solid)", "what_changes": "the bond", "here": "to *SiH (a dimer bond)"}, {"series": "A molecule breaks one of a surface atom's bonds (the etchant: HF; the proton's relay: H₂O; the surface: Si(100)-(2×1), with one H on each dimer atom; the site: 1; the atom's end groups: F; the atom's bonds to the solid: 3; the kind of bond: one to the solid)", "what_changes": "the atom's replaced neighbours, and where an atom has unlike bonds the one that breaks", "here": "2 Ge, bond to *SiH (a dimer bond)"}], "method": {"slab": "The slab was cut from the bulk crystal, with 7 atomic layers and an H-capped back. The lowest 2 layers and their H are held. For this record DFT relaxed all but the 32 held atoms of the slab's 80 (Ge₂Si₅₄H₂₃F), in a periodic cell of 10.87 by 10.87 Å at 90° (1.18 nm²) that is 25 Å high.", "dft": "Plane-wave PAW DFT, with a cutoff of 570 eV (around which the plane waves fade out), a 2×2 mesh of k-points shifted from Γ by 0.5 and 0.5 of a step, Gaussian smearing of 0.01 eV and a dipole correction. Each gas is one molecule in a box, at the same cutoff. Structures were converged on r²SCAN+rVV10's own forces, to 0.03 eV/Å unless a doubt says otherwise, by our optimiser, in which a learned potential only chooses the next point. Each energy is then a single point with a search for lower electronic states, magnetic ones included. The values in HSE06-D3(BJ), rev-vdW-DF2, RPBE and ωB97M-V are such single points on r²SCAN+rVV10's structures, and not those methods' own minima or saddles. RPBE has no dispersion term, so can put a state that dispersion binds, as it does a large adsorbed molecule, far too high.", "search": "Paths were searched with the potential PET-MAD (PET-MAD-S 1.6, learned from r²SCAN without spin), with D3(BJ) added. From 1 choice of reacting atoms it relaxed 179 poses with the bonds half made, tried to climb from 27 of them to saddles, and drove the bonds from 16 other starts, and found 9 paths, repeats included. 7 of the lowest paths were then tried in DFT. The record gives one that runs downhill from the gas if there is one, and otherwise the lowest, preferring those without side reactions. Each saddle has a negative curvature in DFT, and was followed down on both sides. A lower path, or another reaction altogether, may exist. Any barrier between the gas and the path's start wasn't searched for in DFT. Beside those counts, a second search from 40 new starts, with another learned potential, offered DFT two further paths. The lowest product was also sought by a second search, from new starts.", "zero_point_terms": "They are harmonic, from the vibrations of 13 atoms at and around the reacting bonds, with all the others held.", "warnings": "The optimiser's points go through the program's interface for dynamics, which can warn of a trajectory's energy whenever the search jumps to an unrelated structure. A real change of electronic state at a given structure shows against its single point, and is then listed as a doubt."}, "known_errors": ["Where 17 saddles from the same search were set against experiments, mostly for small molecules on silicon and metals, r²SCAN+rVV10's energy from the gas was off by 0.38 eV on average (70% of their mean size), and too low in 16. Against seven measured activation energies of eliminations from silanes, halodisilanes and germanes in the gas, r²SCAN+rVV10 with zero-point terms was off by 0.18 eV on average (8%), and missed our mark on the changes between like reactions (0.28 eV off, or about 100% of their mean size). On those molecules ωB97M-V (7%) and CCSD(T) (5%) met our marks. The highest step of one atom's removal didn't predict the measured activation energies of eight whole etches of Si and SiO₂, and missed our mark. Three of those, all by halogens or their atoms, had a stage for which no path to a stable product was found, and the other five were off by 0.8 eV on average (about 80%).", "In a random 44 steps with a whole barrier, a harder search from another seed moved that by a mean 0.04 eV (3%), and lowered no highest saddle by over 0.05 eV, but in two it found only a barrier 0.3 or 0.5 eV (5 or 48%) higher. Of eight with a partial or stray path, it lowered one by 1.05 eV (75% of those barriers' mean). Of 11 with no barrier, it gave a saddle in one. ", "Energies are electronic ones, extrapolated to no smearing, with no zero-point, thermal or entropy terms and no spin–orbit coupling. They hold for this slab and coverage, and the slab's size wasn't varied for this case."], "doubts": ["This is the flat monohydride, whereas a wafer that was last cleaned in HF is rougher and richer in H."], "reacting_bonds": {"mechanism_searched": "The reacting Si atom gains F, and the Si atom from which it parts gains H. The proton goes by way of H₂O, which takes it and gives up one of its own.", "site_and_mechanism": "by a relay", "bonds_to_form": ["Si49–F81", "O83–H82", "Si52–H84"], "bonds_to_break": ["F81–H82", "O83–H84", "Si49–Si52"]}, "outcome": "One saddle was found on the path.", "values": [{"quantity": "barrier", "definition": "The energy of the saddle less that of the adsorbed complex. The path itself starts 0.11 eV above the latter, and no barrier between those two was calculated.", "eV": {"r²SCAN+rVV10": 1.02, "HSE06-D3(BJ)": 1.09, "rev-vdW-DF2": 1.05, "RPBE": 1.45, "ωB97M-V": 1.13}, "agreement": "The slab's 4 methods with dispersion span 0.11 eV, or 11% of r²SCAN+rVV10's value.", "zero_point_term_to_add_eV": {"r²SCAN+rVV10": -0.05}}, {"quantity": "saddle's energy from the gas", "definition": "The energy of the saddle less that of the reactants apart. It's negative where the saddle lies below the gas's level.", "eV": {"r²SCAN+rVV10": 0.19, "HSE06-D3(BJ)": 0.36, "rev-vdW-DF2": 0.31, "RPBE": 1.15, "ωB97M-V": 0.36}, "agreement": "The slab's 4 methods with dispersion agree on the sign, and span 0.17 eV, or 89% of r²SCAN+rVV10's value. RPBE, without dispersion, has the same sign as r²SCAN+rVV10.", "zero_point_term_to_add_eV": {"r²SCAN+rVV10": 0.12}}, {"quantity": "reverse barrier", "definition": "The energy of the saddle less that of the path's end.", "eV": {"r²SCAN+rVV10": 2.02, "HSE06-D3(BJ)": 1.94, "rev-vdW-DF2": 1.93, "RPBE": 2.05, "ωB97M-V": 2.25}, "agreement": "The slab's 4 methods with dispersion span 0.32 eV, or 16% of r²SCAN+rVV10's value.", "zero_point_term_to_add_eV": {"r²SCAN+rVV10": 0.03}}, {"quantity": "adsorption energy", "definition": "The energy of the adsorbed complex less that of the reactants apart. It's negative where the gas binds, before it reacts. Only places near the reacting sites were searched.", "eV": {"r²SCAN+rVV10": -0.83, "HSE06-D3(BJ)": -0.73, "rev-vdW-DF2": -0.74, "RPBE": -0.3}, "zero_point_term_to_add_eV": {"r²SCAN+rVV10": 0.16}}, {"quantity": "reaction energy", "definition": "The energy of the products apart less that of the reactants apart. It's negative where the step releases energy. The surface after was relaxed from this path's end, and may not be in its lowest form.", "eV": {"r²SCAN+rVV10": -1.59, "HSE06-D3(BJ)": -1.38, "rev-vdW-DF2": -1.43, "RPBE": -0.97, "ωB97M-V": -1.65}, "agreement": "The slab's 4 methods with dispersion agree on the sign, and span 0.27 eV, or 17% of r²SCAN+rVV10's value. RPBE, without dispersion, has the same sign as r²SCAN+rVV10.", "zero_point_term_to_add_eV": {"r²SCAN+rVV10": 0.03}}, {"quantity": "reaction energy before anything leaves", "definition": "The energy of the path's end less that of the reactants apart.", "eV": {"r²SCAN+rVV10": -1.83, "HSE06-D3(BJ)": -1.59, "rev-vdW-DF2": -1.62, "RPBE": -0.9, "ωB97M-V": -1.89}, "agreement": "The slab's 4 methods with dispersion agree on the sign, and span 0.30 eV, or 16% of r²SCAN+rVV10's value. RPBE, without dispersion, has the same sign as r²SCAN+rVV10.", "zero_point_term_to_add_eV": {"r²SCAN+rVV10": 0.09}}, {"quantity": "desorption energy of what leaves", "definition": "The energy of the products apart less that of the path's end. It includes the surface's relaxation afterwards, and no barrier to it was searched for.", "eV": {"r²SCAN+rVV10": 0.24, "HSE06-D3(BJ)": 0.2, "rev-vdW-DF2": 0.2, "RPBE": -0.07, "ωB97M-V": 0.24}, "agreement": "The slab's 4 methods with dispersion agree on the sign, and span 0.04 eV, or 17% of r²SCAN+rVV10's value. RPBE, without dispersion, has the opposite sign to r²SCAN+rVV10.", "zero_point_term_to_add_eV": {"r²SCAN+rVV10": -0.06}}], "rate_constants": {"about": "log₁₀ of rates in s⁻¹ over one saddle at one site, by harmonic transition-state theory. Each takes its method's energies, and r²SCAN+rVV10's quantum vibrations of the atoms that the zero-point terms cover, with those under 50 cm⁻¹ raised to that. The spread is that of the methods with dispersion. It isn't the whole error, since tunnelling, other paths, anharmonic motion and the other atoms' entropy are left out. None is given where a barrier is too low for the theory, or from a molecule that the method binds by under 3kT. They haven't been checked against measurements, and aren't rates of growth or etching.", "tables": [{"of": "From the adsorbed complex over the saddle. The molecule can desorb instead, so this doesn't rank gases by how readily they react.", "rates": [{"celsius": 25, "log10_per_second": {"r²SCAN+rVV10": -5.0, "HSE06-D3(BJ)": -6.1, "rev-vdW-DF2": -5.5, "RPBE": -12.2, "ωB97M-V": -6.9}, "spread_in_decades": 1.9}, {"celsius": 250, "log10_per_second": {"r²SCAN+rVV10": 1.9, "HSE06-D3(BJ)": 1.3, "rev-vdW-DF2": 1.6, "RPBE": null, "ωB97M-V": 0.8}, "spread_in_decades": 1.1}, {"celsius": 600, "log10_per_second": {"r²SCAN+rVV10": 5.5, "HSE06-D3(BJ)": 5.1, "rev-vdW-DF2": 5.3, "RPBE": null, "ωB97M-V": 4.9}, "spread_in_decades": 0.6}]}, {"of": "Backwards from the path's end over the saddle. The molecule can desorb instead, so this doesn't rank gases by how readily they react.", "rates": [{"celsius": 25, "log10_per_second": {"r²SCAN+rVV10": -23.0, "HSE06-D3(BJ)": -21.7, "rev-vdW-DF2": -21.6, "RPBE": null, "ωB97M-V": -26.9}, "spread_in_decades": 5.3}, {"celsius": 250, "log10_per_second": {"r²SCAN+rVV10": -8.4, "HSE06-D3(BJ)": -7.7, "rev-vdW-DF2": null, "RPBE": null, "ωB97M-V": -10.6}}]}]}, "notes": ["A separate search over sites and conformers found no product of this equation alone that lies more than 0.05 eV below this path's."], "states": {"about": "All of these are r²SCAN+rVV10's, unless a key names another method. An atom's number is its place in the cell, and a bonded neighbour is any atom within about 1.3 times the sum of the covalent radii, which at a saddle can be a mere contact. Energies count from the surface before the step, with any arriving gas far away. An imaginary wavenumber is from DFT's curvature along a direction that the optimiser's model gave, so its size is a lower limit. Stiff vibrations are the harmonic ones above 1300 cm⁻¹, of the atoms around the reacting bonds alone. Bader's charges are left out where their basins were doubtful, and on a slab with covalent bonds between like atoms, where their signs can mislead. Löwdin's are on another scale, and are too positive by the electrons that their orbitals miss, as their mean shows. A slab's gap and edges are those of the whole thin slab at its k-points, surface states and underside included, so they aren't the material's own. Those points omit Γ, so they can overstate even the slab's gap, and serve only to compare states. Where a molecule has no bound empty level, its LUMO is a state of its box. The dipole is the whole cell's, and is positive where its positive end is on top.", "in_order": [{"state": "the surface before the step", "is": "a minimum", "lengths_Å": {"Si49–Si52": 2.41}, "stiff_vibrations_per_cm": [2160], "bonded_neighbours_Å": {"Si49": "F80 1.61, Ge48 2.38, Ge41 2.38, Si52 2.41", "Si52": "H75 1.49, Si43 2.35, Si44 2.35, Si49 2.41"}, "loewdin_charges_e": {"Si49": 0.75, "Si52": 0.11, "mean of all atoms": 0.04}, "gap_eV": {"r²SCAN+rVV10": 1.65, "HSE06-D3(BJ)": 2.08}, "band_edges_from_the_vacuum_eV": {"r²SCAN+rVV10": {"highest_filled": -5.38, "lowest_empty": -3.73}, "HSE06-D3(BJ)": {"highest_filled": -5.64, "lowest_empty": -3.56}}, "dipole_e_Å": -0.08}, {"state": "the first arriving gas", "is": "a molecule of HF", "lengths_Å": {"F81–H82": 0.92}, "stiff_vibrations_per_cm": [4095], "bonded_neighbours_Å": {"F81": "H82 0.92", "H82": "F81 0.92"}, "loewdin_charges_e": {"F81": -0.46, "H82": 0.53, "mean of all atoms": 0.04}, "homo_lumo_gap_eV": {"r²SCAN+rVV10": 9.73, "HSE06-D3(BJ)": 10.74}}, {"state": "the second arriving gas", "is": "a molecule of H₂O", "lengths_Å": {"O83–H84": 0.96}, "stiff_vibrations_per_cm": [1643, 3811, 3912], "bonded_neighbours_Å": {"O83": "H84 0.96, H85 0.96", "H84": "O83 0.96"}, "loewdin_charges_e": {"O83": -0.73, "H84": 0.43, "mean of all atoms": 0.04}, "homo_lumo_gap_eV": {"r²SCAN+rVV10": 7.22, "HSE06-D3(BJ)": 7.97}}, {"state": "the adsorbed complex", "is": "a minimum off the path, the lowest that was found with the gas whole, which may lie at another site", "energy_eV": -0.83, "lengths_Å": {"O83–H82": 1.57, "F81–H82": 0.96, "O83–H84": 0.96, "H85–F80": 1.88, "F81–Si53": 3.14}, "stiff_vibrations_per_cm": [1637, 2183, 3205, 3714, 3867], "bonded_neighbours_Å": {"Si53": "H76 1.49, Si45 2.35, Si44 2.36, Si50 2.40", "F80": "Si49 1.64", "F81": "H82 0.96", "H82": "F81 0.96", "O83": "H84 0.96, H85 0.97", "H84": "O83 0.96", "H85": "O83 0.97"}, "loewdin_charges_e": {"Si53": 0.18, "F80": -0.48, "F81": -0.5, "H82": 0.46, "O83": -0.67, "H84": 0.44, "H85": 0.43, "mean of all atoms": 0.04}, "gap_eV": {"r²SCAN+rVV10": 1.65, "HSE06-D3(BJ)": 2.08}, "dipole_e_Å": 0.33}, {"state": "the path's start", "is": "a minimum", "energy_eV": -0.72, "lengths_Å": {"Si49–F81": 3.25, "O83–H82": 1.62, "Si52–H84": 3.57, "F81–H82": 0.96, "O83–H84": 0.96, "Si49–Si52": 2.41}}, {"state": "the saddle", "is": "a saddle", "energy_eV": 0.19, "lengths_Å": {"Si49–F81": 1.67, "O83–H82": 1.01, "Si52–H84": 2.09, "F81–H82": 1.53, "O83–H84": 1.05, "Si49–Si52": 3.27}, "angles_deg": {"H82–F81–Si49": 127, "Si52–Si49–F81": 77, "F81–H82–O83": 158, "H84–O83–H82": 98, "O83–H84–Si52": 150, "Si49–Si52–H84": 80}, "imaginary_wavenumber_per_cm": 371, "stiff_vibrations_per_cm": [1588, 1616, 1918, 2335, 3010, 3400], "bonded_neighbours_Å": {"Si49": "F80 1.63, F81 1.67, Ge41 2.36, Ge48 2.38", "Si52": "H75 1.54, Si43 2.33, Si44 2.33", "F81": "Si49 1.67", "H82": "O83 1.01", "O83": "H85 0.99, H82 1.01, H84 1.05", "H84": "O83 1.05"}, "loewdin_charges_e": {"Si49": 1.11, "Si52": -0.25, "F81": -0.47, "H82": 0.45, "O83": -0.48, "H84": 0.38, "mean of all atoms": 0.04}, "gap_eV": {"r²SCAN+rVV10": 1.68, "HSE06-D3(BJ)": 2.09}, "dipole_e_Å": 0.37}, {"state": "the path's end", "is": "a minimum", "energy_eV": -1.83, "lengths_Å": {"Si49–F81": 1.61, "O83–H82": 0.96, "Si52–H84": 1.48, "F81–H82": 1.95, "O83–H84": 2.65, "Si49–Si52": 4.18}, "stiff_vibrations_per_cm": [1632, 2167, 2264, 3771, 3882], "bonded_neighbours_Å": {"Si49": "F80 1.60, F81 1.61, Ge48 2.36, Ge41 2.37", "Si52": "H84 1.48, H75 1.49, Si43 2.35, Si44 2.35", "F81": "Si49 1.61", "H82": "O83 0.96", "O83": "H85 0.96, H82 0.96", "H84": "Si52 1.48"}, "loewdin_charges_e": {"Si49": 1.25, "Si52": 0.28, "F81": -0.47, "H82": 0.41, "O83": -0.72, "H84": -0.05, "mean of all atoms": 0.04}, "gap_eV": {"r²SCAN+rVV10": 1.7, "HSE06-D3(BJ)": 2.14}, "dipole_e_Å": 0.07}, {"state": "the surface after the step", "is": "a minimum", "lengths_Å": {"Si49–F81": 1.59, "Si52–H84": 1.48, "Si49–Si52": 4.17}, "stiff_vibrations_per_cm": [2166, 2240], "bonded_neighbours_Å": {"Si49": "F81 1.59, F80 1.60, Ge48 2.37, Ge41 2.37", "Si52": "H84 1.48, H75 1.49, Si43 2.35, Si44 2.35", "F81": "Si49 1.59", "H84": "Si52 1.48"}, "loewdin_charges_e": {"Si49": 1.27, "Si52": 0.27, "F81": -0.47, "H84": -0.04, "mean of all atoms": 0.04}, "gap_eV": {"r²SCAN+rVV10": 1.7, "HSE06-D3(BJ)": 2.14}, "band_edges_from_the_vacuum_eV": {"r²SCAN+rVV10": {"highest_filled": -5.39, "lowest_empty": -3.69}, "HSE06-D3(BJ)": {"highest_filled": -5.65, "lowest_empty": -3.51}}, "dipole_e_Å": -0.09}, {"state": "the leaving gas", "is": "a molecule of H₂O", "lengths_Å": {"O83–H82": 0.96}, "stiff_vibrations_per_cm": [1642, 3812, 3915], "bonded_neighbours_Å": {"H82": "O83 0.96", "O83": "H85 0.96, H82 0.96"}, "loewdin_charges_e": {"H82": 0.43, "O83": -0.73, "mean of all atoms": 0.04}, "homo_lumo_gap_eV": {"r²SCAN+rVV10": 7.22, "HSE06-D3(BJ)": 7.97}}]}, "structures": {"about": "Positions in Å of the reacting groups and the atoms that hold them, with the vacuum along +z. The minima and saddles are r²SCAN+rVV10's. The slab is periodic in its plane, so two bonded atoms may be printed a cell apart.", "the path's start": "Ge41 4.15 6.74 13.80; Si43 4.00 1.42 13.71; Si44 6.73 4.14 13.77; Ge48 1.42 4.01 13.75; Si49 3.24 4.89 15.01; Si52 4.94 3.18 14.96; H75 5.28 2.69 16.33; F80 2.76 5.26 16.49; F81 5.61 5.27 17.21; H82 6.24 4.63 17.54; O83 7.35 3.56 18.02; H84 7.14 2.67 17.72; H85 8.21 3.77 17.64", "the saddle": "Ge41 4.16 6.76 13.72; Si43 4.03 1.40 13.75; Si44 6.71 4.09 13.71; Ge48 1.41 3.98 13.79; Si49 2.72 5.48 15.09; Si52 5.00 3.13 14.97; H75 5.81 2.45 16.09; F80 1.56 6.57 15.44; F81 3.17 5.34 16.69; H82 4.60 5.23 17.24; O83 5.48 4.80 17.48; H84 5.42 3.97 16.84; H85 6.21 5.34 17.11", "the path's end": "Ge41 4.16 6.78 13.78; Si43 4.04 1.38 13.73; Si44 6.77 4.12 13.77; Ge48 1.36 4.00 13.74; Si49 2.58 5.54 15.04; Si52 5.54 2.59 15.06; H75 6.53 1.59 15.58; F80 1.54 6.60 15.64; F81 3.15 4.87 16.40; H82 4.80 5.21 17.39; O83 5.75 5.34 17.48; H84 4.86 3.18 16.23; H85 5.84 6.05 18.12"}, "run_times": ["r²SCAN+rVV10 relaxation, with the learned potential PET-MAD choosing the steps, 10 runs (80 to 85 atoms): 43 to 129 s each on 16 vCPUs (AMD EPYC, Intel Xeon).", "r²SCAN+rVV10 single point, with a search for lower electronic states, 13 runs (80 to 85 atoms): 58 to 133 s each on 16 vCPUs (AMD EPYC, Intel Xeon).", "search for the step's paths with the learned potential PET-MAD and D3(BJ) (85 atoms): 4,508 s on 16 vCPUs (AMD EPYC).", "starts for a second search with the learned potential PET-MAD and D3(BJ) (85 atoms): 322 s on 8 vCPUs (AMD EPYC).", "searches for saddles and their ends with a learned potential, and not DFT (85 atoms): 62 s on one shared H100.", "single points on a second search's paths with the learned potential PET-MAD and D3(BJ) (85 atoms): 86 s on 4 vCPUs (AMD EPYC).", "r²SCAN+rVV10 relaxation of a molecule in the DFT code, with the learned potential PET-MAD choosing the steps, 3 runs (2 to 3 atoms): 11 to 18 s each on 8 vCPUs (AMD EPYC).", "r²SCAN+rVV10 single point of a molecule in the DFT code, with a search for lower electronic states, 3 runs (2 to 3 atoms): 12 to 27 s each on 8 vCPUs (AMD EPYC).", "r²SCAN+rVV10 search for saddles and their ends in the DFT code, with the learned potential PET-MAD choosing the steps (85 atoms): 1,808 s on 16 vCPUs (AMD EPYC).", "search for the lowest product with the learned potential PET-MAD and D3(BJ), 2 runs (82 to 85 atoms): 316 to 330 s each on 16 vCPUs (AMD EPYC).", "first guesses at the step's saddles with the learned potential PET-MAD and D3(BJ) (82 atoms): 247 s on 16 vCPUs (AMD EPYC).", "relaxations with a learned potential, and not DFT (82 atoms): 27 s on one shared H100.", "checks of the proposed structures with the learned potential PET-MAD and D3(BJ) (82 atoms): 13 s on 8 vCPUs (AMD EPYC).", "rev-vdW-DF2 single point of a molecule in the DFT code, with a search for lower electronic states, 3 runs (2 to 3 atoms): 9 to 21 s each on 8 vCPUs (AMD EPYC).", "RPBE single point of a molecule in the DFT code, with a search for lower electronic states, 3 runs (2 to 3 atoms): 6 to 9 s each on 8 vCPUs (AMD EPYC).", "HSE06-D3(BJ) single point of a molecule in the DFT code, with a search for lower electronic states, 3 runs (2 to 3 atoms): 12 to 18 s each on 8 vCPUs (AMD EPYC).", "ωB97M-V single point of a molecule in the DFT code, with a search for lower electronic states, 3 runs (2 to 3 atoms): 30 to 53 s each on 8 vCPUs (AMD EPYC).", "rev-vdW-DF2 single point, with a search for lower electronic states (80 atoms): 74 s on 16 vCPUs (Intel Xeon).", "RPBE single point, with a search for lower electronic states (80 atoms): 53 s on 16 vCPUs (AMD EPYC).", "HSE06-D3(BJ) single point, with a search for lower electronic states (80 atoms): 15 s on one H200.", "ωB97M-V single point, with a search for lower electronic states (80 atoms): 34 s on one H200.", "rev-vdW-DF2 single points on 4 structures in the DFT code, with a search for lower electronic states (85 atoms): 198 s on 16 vCPUs (AMD EPYC).", "RPBE single points on 4 structures in the DFT code, with a search for lower electronic states (85 atoms): 225 s on 16 vCPUs (AMD EPYC).", "HSE06-D3(BJ) single points on 4 structures in the DFT code, with a search for lower electronic states (85 atoms): 63 s on one H200.", "ωB97M-V single points on 4 structures in the DFT code, with a search for lower electronic states (85 atoms): 146 s on one H200.", "r²SCAN+rVV10 force constants by finite differences in the DFT code, 5 runs (80 to 85 atoms): 505 to 1,042 s each on 16 vCPUs (AMD EPYC, Intel Xeon).", "r²SCAN+rVV10 force constants by finite differences in the DFT code, 3 runs (2 to 3 atoms): 25 to 49 s each on 8 vCPUs (AMD EPYC)."]}